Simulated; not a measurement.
{"formula": "Rh", "space_group": "Fm-3m", "property": "dilute substitutional solute", "of": {"solute": "Al"}, "method": {"name": "r²SCAN supercell, relaxed in a fixed cell and corrected for its strain", "program": "dft", "known_error": "In pure non-magnetic metals, plain r²SCAN missed 22 measured heats of solution by 0.13 eV on average and up to 0.5, 32 changes of volume by 0.6 Å³ and up to 3.8, with transition metals' the worst, and 18 bindings with a vacancy by 0.07 eV and up to 0.2, and all three heats at saturation were 0.3 to 0.7 eV too high."}, "notes": ["One atom of Al took the place of one of Rh in a supercell of 48 atoms that repeats every 9.3 Å, and the atoms were relaxed in the fixed cell.", "No site between the atoms was calculated. Each relaxation kept its starting symmetry, so a lower form with less would have been missed. Zero-point motion and the entropy of vibrations are left out."], "values": {"replaces": "Rh", "heat_of_solution_from_its_element_eV": -2.01, "heat_of_solution_at_saturation_eV": 0.32, "change_of_volume_Å3_per_solute_atom": -0.3, "strongest_binding_with_a_neighbouring_vacancy_eV": -0.11}, "structure": {"cell": {"a": 3.8}, "sites": [["Rh", "4a", 0, 0, 0]], "relaxed_in": "r²SCAN", "starting_structure": "a measured one from the Crystallography Open Database"}, "ground_state": {"method": "r²SCAN", "program": "dft", "energy_above_hull_meV_per_atom": 0, "magnetic_order": "none"}, "notes_on_the_results": {"notes": ["Its heat of solution is −2.01 eV, counted from fcc Al (space group Fm-3m), so dissolving it gives off heat. At saturation the heat is 0.32 eV, with a chemical potential, counted from the element at 0 K, of −2.33 eV for Al, in equilibrium with solid RhAl from the Materials Project. The higher that is, the less dissolves.", "Relaxing moves the nearest atoms: 12 Rh by 0.01 Å inwards on average. By the cell's stress and the host's bulk modulus, each atom of Al would shrink the crystal by 0.3 Å³, or 2% of a mean atom's volume. No moment was put on the solute.", "Its binding energy with a vacancy of Rh at 2.69 Å is −0.11 eV, so they repel. There the Al moves 0.06 Å towards the empty site. That is counted from the solute and the vacancy in cells of their own, with every cell corrected for its strain."]}, "run_times": {"this_property": ["Choice of a supercell: 4 s on 16 vCPUs (AMD EPYC).", "r²SCAN single point, 3 runs (1 atom, 12,096 k-points): 37 to 44 s each on 4 vCPUs (AMD EPYC), summing to 2.0 min.", "r²SCAN single point, 6 runs: from 51 s (48 atoms, 3×3×3 k-mesh, spin-polarised) to 5.2 min (47 atoms, 252 k-points) on 16 vCPUs (AMD EPYC), summing to 14 min.", "r²SCAN relaxation in a fixed cell, 6 runs (3×3×3 k-mesh): from 27 s (48 atoms, 4 steps) to 77 s (47 atoms, 5 steps) on 16 vCPUs (AMD EPYC), summing to 4.2 min.", "Together these used 5.1 vCPU-hours.", "Its runs, timed or not, include those on the perfect crystal, but not any shared ones behind its elements' energies and its competing phases."]}}